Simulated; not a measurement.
{"formula": "EuAg4In8", "space_group": "I4/mmm", "property": "magnetic moments under pressure", "method": {"name": "r²SCAN, from cells of slightly less and more volume with the shape and atoms relaxed, at 0 K", "program": "dft", "known_error": "In our tests of r²SCAN on three strongly magnetic metals, the net moment's fall with pressure was within 12% of the measured one in two of them, but three times too small in YFe₂, and in 29 crystals whose d ln m/d ln V was 1 or more, another meta-GGA found no magnetic order in half, and typically differed by a factor of two in the rest."}, "notes": ["The remaining notes are on the crystal's structure and ground state.", "r²SCAN puts Eu's filled 4f levels too high, which narrows the gap of a compound of divalent Eu or closes it, and its volume can be 5% too small.", "r²SCAN can choose the wrong magnetic order in a metal."], "caution": "The crystal's structure or ground state is in some doubt; see the notes after the results.", "structure": {"cell": {"a": 10.027, "c": 5.876}, "sites": [["Eu", "2a", 0, 0, 0], ["Ag", "8f", 0.25, 0.25, 0.25], ["In", "8i", 0.3459, 0, 0], ["In", "8j", 0.2846, 0.5, 0]], "relaxed_in": "r²SCAN", "starting_structure": "a measured one from the Crystallography Open Database"}, "values": {"log_moment_slope_with_log_volume": 0.0, "hydrostatic_bulk_modulus_GPa": 59.8}, "ground_state": {"method": "r²SCAN", "program": "dft", "energy_above_hull_meV_per_atom": 27, "magnetic_order": "antiferromagnetic"}, "notes_on_the_results": {"notes": ["With 2% less and more volume (steps of 0.02 in ln V), and the shape and atoms relaxed, in the same magnetic order, the pressure changes by +1.26 and −1.13 GPa, which is a bulk modulus of 59.8 GPa. Each 1% of volume changes a by 0.31% and c by 0.38%.", "The integral of the spin density's size, which is 0.57 μB per atom, changes by 0.00% when squeezed and by 0.00% when stretched, so d ln m/d ln V is 0.00.", "The remaining notes are on the crystal's structure and ground state.", "Its volume ends 7% larger than in the measured structure from which it began, which is beyond the usual error."]}, "run_times": {"this_property": ["r²SCAN relaxation in a fixed cell, 7 runs (26 atoms, 160 k-points, spin-polarised): from 61 s (2 steps) to 2.3 min (3 steps) on 16 vCPUs (AMD EPYC), summing to 8.7 min."]}}